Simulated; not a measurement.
{"formula": "Rb2KYCl6", "space_group": "P2_1/c", "property": "spin–orbit splittings at the band edges", "method": {"name": "r²SCAN with spin–orbit coupling", "program": "dft", "known_error": "In our tests on 11 semiconductors with no atom heavier than tellurium, r²SCAN's split-off energies were typically 5% under the measured ones (in Carrier and Wei, arXiv:cond-mat/0403409), while its gaps are usually too narrow, and its spin splittings have had only one test against measurement (Sakano et al., arXiv:1205.3005)."}, "notes": ["The bands, and so the gap, were made self-consistent with spin–orbit coupling, with no atom moved.", "The crystal has an inversion, which with time reversal keeps every level twofold, so no band's spins are split.", "Coordinates of k are in the reciprocal axes of the conventional cell.", "The remaining notes are on the crystal's structure and ground state.", "The gap of a halide in r²SCAN+rVV10 is typically 25 to 35% too narrow, by our tests."], "structure": {"cell": {"a": 7.408, "b": 7.966, "c": 12.972, "beta": 123.9}, "sites": [["Rb", "4e", 0.222, 0.0757, 0.7496], ["K", "2a", 0, 0, 0], ["Y", "2d", 0.5, 0, 0.5], ["Cl", "4e", 0.1603, 0.1767, 0.4523], ["Cl", "4e", 0.2735, 0.7189, 0.4439], ["Cl", "4e", 0.3719, 0.0336, 0.2671]], "relaxed_in": "r²SCAN+rVV10", "starting_structure": "a calculated one from the Alexandria database"}, "values": {"r²SCAN_gap_without_the_coupling_eV": 5.93, "r²SCAN_gap_with_the_coupling_eV": 5.92, "valence_top_at": "zone-boundary point k = (0, 0.5, 0.5)", "conduction_bottom_at": "Γ", "valence_spin_splitting_meV": 0, "valence_spin_splitting_coefficient_α_eV_Å": 0, "conduction_spin_splitting_meV": 0, "conduction_spin_splitting_coefficient_α_eV_Å": 0}, "ground_state": {"method": "r²SCAN+rVV10", "program": "dft", "energy_above_hull_meV_per_atom": 9, "magnetic_order": "none"}, "notes_on_the_results": {"notes": ["Without the coupling, neither edge is a threefold level that lies clear of the other bands, so no split-off energy is given."]}, "run_times": {"this_property": ["r²SCAN single point (20 atoms, 18 k-points): 12 s on 4 vCPUs (Intel Xeon).", "r²SCAN single point (20 atoms, 72 k-points): 24 s on 16 vCPUs (Intel Xeon).", "r²SCAN single point with band energies, 2 runs (20 atoms, 18 k-points): 17 s (bands at 51 k-points) and 27 s (bands at 69 k-points) on 16 vCPUs (Intel Xeon).", "r²SCAN+SOC single point with band energies (20 atoms, 18 k-points, with a search for the band edges over many further k-points): 23 s on 16 vCPUs (Intel Xeon).", "Together these used 25 vCPU-minutes."]}}